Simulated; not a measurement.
{"formula": "BaNbF6", "space_group": "R-3m", "property": "magnetic ordering temperature, exchange couplings and magnons", "method": {"name": "r²SCAN fit to collinear orders' energies, with a classical Monte Carlo", "program": "The DFT code and UppASD 6.0.2", "known_error": "On insulators in our tests, it came within a quarter of the measured ordering temperature for 8 of 17, and was mostly too high."}, "notes": ["These values belong to the calculated collinear order, which may well not be the real one, and another order would have others.", "The couplings are from the energies of collinear orders, with the relaxed crystal held. 12 runs were made, in cells of up to 32 atoms. The k-meshes have 24 to 63 points.", "The magnons are from linear spin-wave theory without anisotropy.", "The Curie–Weiss temperature is much rougher than an ordering temperature, and can have the wrong sign where couplings compete.", "A coupling's neighbours are the number of such pairs that an atom of its first site has, on average.", "With the same couplings, quantum spins S would have mean-field and Curie–Weiss temperatures (S + 1)/S times as large as these classical ones.", "The remaining notes are on the crystal's structure and ground state.", "r²SCAN can choose the wrong magnetic order, or give one to a crystal that really has none."], "caution": "The crystal's structure or ground state is in some doubt; see the notes after the results.", "values": {"curie_temperature_K": 0.41, "mean_field_temperature_K": 0.54, "curie_weiss_temperature_K": 0.54, "model_keeps_the_order": true, "magnon_bandwidth_meV": 0.43, "spin_wave_stiffness_meV_Å2": 1.6, "exchange_stiffness_pJ_per_m": 0.0, "mean_spins_with_what_they_induce_μB": {"Nb": 1.0}, "chief_couplings": [{"pair": "Nb–Nb", "distance_Å": 6.35, "neighbours": 6, "J_meV": 0.01}, {"pair": "Nb–Nb", "distance_Å": 6.6, "neighbours": 6, "J_meV": 0.01}, {"pair": "Nb–Nb", "distance_Å": 9.16, "neighbours": 6, "J_meV": 0.0}]}, "structure": {"cell": {"a": 6.6, "c": 15.226}, "sites": [["Ba", "3a", 0, 0, 0], ["Nb", "3b", 0, 0, 0.5], ["F", "18h", 0.1464, 0.8536, 0.57]], "relaxed_in": "r²SCAN", "starting_structure": "a calculated one from the Alexandria database"}, "ground_state": {"method": "r²SCAN", "program": "dft", "energy_above_hull_meV_per_atom": 94, "magnetic_order": "ferromagnetic", "kind_of_order_is_decided_in_this_method": false}, "notes_on_the_results": {"notes": ["They are fitted to E = −Σ J e·e over pairs of unit vectors, so a positive J favours parallel spins. There are 3 couplings, out to 9.2 Å, which take in those of longer bonds. The fit misses the energies by 0.00 meV per spin, where those energies span 0.11 meV per spin.", "All of one atom's couplings add up to: Nb +0.14 meV.", "In the model this order is stable against every small turn, so no spiral, canting or other order lies lower.", "The remaining notes are on the crystal's structure and ground state.", "The crystal's relaxation began in space group Fm-3m with 8 atoms in the primitive cell, and didn't keep that symmetry.", "Another structure of this formula, one from OQMD in space group C2/m, lies 54 meV per atom below the crystal.", "The magnetic order is undecided, since the lowest states are too close to rank with confidence.", "The gap depends on the order: in r²SCAN and on the same k-points, another state, with opposed spins and no net moment, has a gap that is 0.06 eV wider.", "Without a U, the gap in r²SCAN of a compound with moments on an open d shell can be several times too narrow."]}, "run_times": {"this_property": ["r²SCAN single point, 10 runs (spin-polarised): from 8 s (16 atoms, 63 k-points) to 25 s (32 atoms, 36 k-points) on 16 vCPUs (AMD EPYC), summing to 2.6 min.", "r²SCAN single point, 2 runs (16 atoms, 49 k-points, spin-polarised): 13 to 16 s each on 4 vCPUs (AMD EPYC).", "UppASD, classical Heisenberg Monte Carlo temperature scan with the model's ground state and spin waves (1 spin and 9 couplings per cell, supercells of some thousands of spins): 26 s on 16 vCPUs (AMD EPYC).", "Together these used 50 vCPU-minutes."]}}